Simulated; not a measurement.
{"material": "amorphous SiO₂/largely crystalline HfO₂ with an oxide layer of 50% Sm and 50% Sr", "family": "dipole layers between amorphous silica and largely crystalline hafnia", "design": {"dopant": "Sm", "codopant": "Sr", "share": 50}, "added_cations_1e14_per_cm2": {"Sm": 3.63, "Sr": 3.63}, "method": "Learned potentials made this structure. NEP89 quenched the two films, and PET-MAD relaxed them, and then, with every mass set to 25 u, melted the middle of the stack at 5000 K, held it at 3200 K for 4.5 ps, cooled it to 1400 K in 9 ps and then to 100 K, and relaxed it. r²SCAN in our DFT code at 500 eV (PAW, Γ point, dipole correction) then relaxed it for up to 12 steps, towards 0.12 eV/Å. Atoms tagged 0 stayed where the potentials put them, and those tagged 2 moved as one body. The undoped stacks' and crystalline oxides' values were calculated beforehand in our DFT code, with the same PAW files. A threshold shift is the vacuum step of a blank, which is the same stack with a layer of HfO₂, less this stack's. The learned potential is poor for open 4f shells, so it melted Y in place of Sm, and only the DFT relaxation tells the two apart. There Sm is trivalent, with its 4f electrons held in the core, so their levels are left out of the gap.", "check_against_measurements": "This method missed its check: for six elements, differences between mean shifts were 0.32 V off, where 0.25 was allowed and predicting no change gives 0.44. That supports a large change's direction, and not its size. The other quantities are unchecked. No measured shift was compared for Sm. Measured with Sr alone, in other stacks: the most negative of five caps of unknown dose (Kirsch et al., Applied Physics Letters, 2008), whose shifts were 0.25 to 0.6 V in size (Sivasubramani et al., VLSI Symposium 2007).", "limits": "There is no silicon channel, gate metal or fixed charge, and the layer was put at the interface by hand. The potentials have no explicit long-range electrostatics. PET-MAD's energies favour large dipoles more than r²SCAN's do, so it probably exaggerates differences between layers. The slab's free faces can set its gap. The melt's height is fixed by an assumed volume for each oxide, which the added thickness mostly repeats.", "note": "This is one small glass. Its step scatters from glass to glass by 0.6 to 1.2 V, depending on the layer, so only the mean of many is a prediction. A state's shares are as our DFT code divides it among the atoms, and another division would give other shares.", "caution": "Some of these results are doubtful; see the notes after them.", "zero_of_the_shifts": "The blank only adds HfO₂ to HfO₂, which should shift nothing, yet its vacuum step lies 0.26 ± 0.05 V from that of the stack with no layer, for an unknown cause. So the zero of these shifts is unsure by about that much, and those from the blank were mostly more negative than the measured ones.", "threshold_shift_of_all_cells_V": {"mean": -0.923, "standard_error": 0.067, "cells": 128, "mean_from_the_stack_with_no_layer": -0.659}, "r2SCAN": {"vacuum_step_hafnia_less_silica_eV": -0.969, "slab_gap_eV": 4.042, "highest_filled_state_shares": {"Si": 0.0, "O": 0.95, "Hf": 0.04, "Sm": 0.0, "Sr": 0.01}, "lowest_empty_state_shares": {"Si": 0.0, "O": 0.41, "Hf": 0.58, "Sm": 0.01, "Sr": 0.0}, "threshold_shift_V": -0.809, "largest_force_left_eV_per_angstrom": 0.095, "dopants": {"Sm": {"effective_coordination_number": 5.82, "oxygen_bond_angstrom": 2.347, "share_of_its_oxygens_on_Si": 0.47, "share_of_its_oxygens_on_Hf": 0.58}, "Sr": {"effective_coordination_number": 5.63, "oxygen_bond_angstrom": 2.578, "share_of_its_oxygens_on_Si": 0.48, "share_of_its_oxygens_on_Hf": 0.61}}, "Si_O_Si_bridges": 41, "oxygens_on_one_Si": 14, "O_O_bonds": 0}, "structure_from_the_learned_potentials": {"cell_angstrom": [10.5, 10.5, 29.0], "elements": "Si O O Si O O O O O O O O O O Si O O O O Si O Si O Si O O O Si O O Si O Si Si O O O O O Si O O Si Si Si Si Si O O O O O O Si Si O O O Si Si Si Si O O O O O O Si Si O O O O O Hf O O Hf Hf O O O Hf Hf O Hf O Hf O O Hf O O O O O O O O O O Hf Hf O Hf O Hf Hf Hf O O Hf O O O O O O O O Hf O O O O O O Hf O O Hf O Hf Hf O Hf O Hf Hf Hf O O O O Sm O Sr O O O O Sm Sm O O Sm Sr O Sr Sr O", "tags": "011000001100101101111111010100100110011011101011111001101100001100000110122221121212221222111222221221211121111121112211121121211222111122212122111111111111111111", "positions_angstrom": [[5.218, 5.362, 7.971], [9.538, 4.02, 12.278], [9.43, 5.806, 10.298], [4.324, 3.213, 6.082], [1.137, 1.319, 5.898], [6.629, 0.207, 6.1], [0.399, 10.289, 8.052], [4.559, 6.758, 7.412], [0.142, 3.672, 9.475], [0.146, 1.716, 12.76], [2.836, 3.386, 5.44], [2.194, 7.564, 6.628], [1.049, 8.285, 9.788], [7.838, 1.337, 8.218], [1.658, 3.077, 9.384], [8.109, 6.128, 12.697], [4.456, 1.588, 6.211], [8.913, 9.05, 9.595], [3.589, 7.385, 10.654], [7.902, 1.139, 14.829], [5.295, 5.544, 9.586], [5.573, 0.733, 9.718], [2.605, 9.704, 11.123], [2.718, 0.817, 11.072], [0.028, 6.51, 5.48], [8.148, 8.909, 12.089], [10.154, 7.907, 7.633], [2.633, 8.529, 10.01], [5.563, 3.87, 5.206], [4.366, 4.037, 7.505], [9.255, 2.421, 12.312], [4.326, 9.26, 6.26], [7.028, 4.199, 5.908], [9.48, 4.713, 9.084], [2.698, 1.323, 12.61], [3.38, 8.829, 8.624], [7.637, 2.713, 6.116], [6.429, 7.766, 10.34], [2.733, 3.933, 10.138], [1.472, 2.885, 6.177], [0.089, 6.614, 12.656], [6.648, 10.264, 10.388], [1.496, 1.774, 13.666], [0.607, 7.782, 6.31], [9.484, 5.646, 11.96], [0.201, 0.11, 6.431], [7.596, 8.952, 10.614], [5.092, 6.14, 12.128], [0.62, 3.3, 16.595], [3.785, 2.582, 16.573], [7.114, 4.443, 15.486], [1.792, 2.91, 7.768], [9.182, 0.542, 6.119], [5.162, 6.802, 10.67], [7.851, 2.302, 9.537], [9.522, 5.233, 7.529], [8.15, 1.986, 13.422], [1.685, 1.538, 10.075], [10.381, 8.952, 8.865], [7.81, 1.194, 6.616], [5.103, 0.162, 6.652], [3.623, 8.076, 7.199], [8.109, 3.836, 9.171], [8.742, 1.892, 10.833], [5.194, 0.178, 8.26], [0.514, 9.245, 5.596], [6.644, 5.122, 7.203], [0.252, 3.848, 5.704], [9.777, 5.136, 5.942], [0.634, 6.944, 16.253], [6.243, 2.237, 9.874], [8.309, 4.967, 5.22], [5.531, 1.629, 19.107], [5.46, 8.374, 21.969], [5.461, 5.654, 21.785], [1.963, 6.909, 23.366], [1.962, 5.655, 21.785], [4.953, 9.647, 17.681], [8.888, 5.2, 19.612], [5.458, 1.654, 23.358], [5.502, 3.629, 13.548], [3.708, 0.36, 23.723], [4.168, 4.982, 15.326], [7.209, 9.491, 22.255], [0.21, 4.246, 22.272], [1.957, 3.129, 21.976], [5.593, 5.721, 19.373], [7.206, 2.801, 23.792], [8.956, 1.654, 23.361], [8.959, 3.132, 21.98], [4.254, 1.07, 10.595], [2.422, 4.163, 15.865], [7.151, 4.294, 20.21], [7.208, 8.055, 23.788], [1.953, 0.405, 21.771], [8.963, 5.66, 21.791], [8.956, 0.407, 21.772], [1.961, 8.376, 21.968], [7.903, 5.375, 17.861], [0.207, 2.8, 23.794], [5.458, 0.403, 21.771], [2.29, 4.402, 18.121], [3.709, 4.244, 22.265], [1.775, 10.465, 19.402], [0.422, 4.34, 20.09], [4.1, 3.014, 18.655], [3.711, 8.057, 23.787], [3.688, 8.031, 17.443], [5.493, 3.339, 15.441], [1.845, 5.919, 19.453], [7.301, 9.712, 20.068], [2.432, 1.883, 19.237], [5.46, 6.907, 23.367], [9.242, 3.372, 18.565], [3.922, 4.369, 20.151], [3.607, 9.679, 20.132], [7.206, 0.359, 23.728], [3.713, 5.612, 23.74], [2.276, 9.657, 17.685], [1.477, 5.882, 15.331], [0.168, 9.446, 20.155], [3.71, 9.492, 22.251], [3.658, 6.787, 19.268], [8.736, 8.708, 17.704], [7.21, 5.612, 23.745], [0.181, 0.948, 18.358], [8.96, 8.378, 21.977], [5.68, 7.089, 17.742], [8.983, 8.374, 19.635], [5.46, 3.128, 21.973], [0.218, 5.613, 23.748], [1.956, 1.654, 23.359], [6.313, 1.365, 15.236], [5.401, 10.226, 19.484], [7.588, 7.152, 17.029], [3.613, 8.178, 15.524], [0.211, 9.494, 22.253], [0.205, 0.359, 23.728], [8.962, 6.91, 23.373], [0.742, 2.907, 18.516], [7.209, 4.246, 22.27], [7.562, 6.937, 19.737], [3.707, 2.801, 23.788], [0.214, 8.056, 23.787], [1.43, 0.718, 14.895], [9.002, 4.016, 16.422], [1.983, 3.227, 14.165], [2.525, 7.022, 13.535], [7.308, 7.375, 15.103], [0.356, 8.34, 15.433], [9.671, 6.266, 16.425], [8.834, 1.787, 16.013], [9.003, 8.055, 13.802], [10.345, 10.46, 16.275], [8.6, 10.148, 14.775], [1.621, 7.038, 17.601], [6.347, 5.762, 13.868], [8.014, 1.774, 19.807], [5.384, 4.339, 17.961], [3.857, 0.181, 15.671], [4.664, 3.62, 11.344], [10.312, 6.766, 19.546]]}, "structure_after_r2SCAN": {"cell_angstrom": [10.5, 10.5, 29.0], "elements": "Si O O Si O O O O O O O O O O Si O O O O Si O Si O Si O O O Si O O Si O Si Si O O O O O Si O O Si Si Si Si Si O O O O O O Si Si O O O Si Si Si Si O O O O O O Si Si O O O O O Hf O O Hf Hf O O O Hf Hf O Hf O Hf O O Hf O O O O O O O O O O Hf Hf O Hf O Hf Hf Hf O O Hf O O O O O O O O Hf O O O O O O Hf O O Hf O Hf Hf O Hf O Hf Hf Hf O O O O Sm O Sr O O O O Sm Sm O O Sm Sr O Sr Sr O", "tags": "011000001100101101111111010100100110011011101011111001101100001100000110122221121212221222111222221221211121111121112211121121211222111122212122111111111111111111", "positions_angstrom": [[5.218, 5.362, 7.971], [9.67, 3.964, 12.22], [9.496, 5.776, 10.257], [4.324, 3.213, 6.082], [1.137, 1.319, 5.898], [6.629, 0.207, 6.1], [0.399, 10.289, 8.052], [4.559, 6.758, 7.412], [0.053, 3.549, 9.406], [0.296, 1.67, 12.61], [2.836, 3.386, 5.44], [2.194, 7.564, 6.628], [1.041, 8.282, 9.788], [7.838, 1.337, 8.218], [1.604, 3.056, 9.373], [8.236, 6.058, 12.672], [4.456, 1.588, 6.211], [8.909, 9.038, 9.578], [3.574, 7.368, 10.63], [8.09, 1.045, 14.786], [5.278, 5.524, 9.578], [5.616, 0.718, 9.7], [2.613, 9.696, 11.106], [2.751, 0.802, 10.985], [0.028, 6.51, 5.48], [8.145, 8.854, 12.071], [10.154, 7.907, 7.633], [2.623, 8.519, 9.998], [5.563, 3.87, 5.206], [4.366, 4.037, 7.505], [9.378, 2.374, 12.245], [4.326, 9.26, 6.26], [7.028, 4.199, 5.908], [9.464, 4.679, 9.062], [2.856, 1.367, 12.488], [3.38, 8.829, 8.624], [7.637, 2.713, 6.116], [6.414, 7.744, 10.319], [2.594, 3.976, 10.161], [1.472, 2.885, 6.177], [0.253, 6.505, 12.548], [6.655, 10.236, 10.389], [1.645, 1.802, 13.518], [0.607, 7.782, 6.31], [9.589, 5.58, 11.908], [0.201, 0.11, 6.431], [7.599, 8.92, 10.605], [5.034, 6.115, 12.091], [0.928, 3.051, 16.372], [4.014, 2.508, 16.362], [7.27, 4.274, 15.274], [1.792, 2.91, 7.768], [9.182, 0.542, 6.119], [5.148, 6.787, 10.647], [7.862, 2.307, 9.535], [9.522, 5.233, 7.529], [8.368, 1.964, 13.436], [1.692, 1.506, 10.012], [10.381, 8.952, 8.865], [7.81, 1.194, 6.616], [5.103, 0.162, 6.652], [3.623, 8.076, 7.199], [8.064, 3.854, 9.182], [8.764, 1.861, 10.808], [5.194, 0.178, 8.26], [0.514, 9.245, 5.596], [6.644, 5.122, 7.203], [0.252, 3.848, 5.704], [9.777, 5.136, 5.942], [0.916, 6.978, 16.058], [6.263, 2.22, 9.879], [8.309, 4.967, 5.22], [5.837, 1.623, 18.853], [5.728, 8.352, 21.716], [5.729, 5.633, 21.532], [2.231, 6.888, 23.114], [2.23, 5.634, 21.532], [5.182, 9.652, 17.462], [9.13, 5.19, 19.341], [5.726, 1.632, 23.105], [5.671, 3.472, 13.302], [3.976, 0.339, 23.47], [4.394, 4.868, 15.085], [7.477, 9.47, 22.002], [0.478, 4.225, 22.02], [2.225, 3.108, 21.723], [5.794, 5.686, 19.179], [7.474, 2.78, 23.54], [9.225, 1.632, 23.108], [9.228, 3.111, 21.727], [4.262, 1.049, 10.49], [2.658, 4.091, 15.682], [7.407, 4.294, 19.95], [7.477, 8.034, 23.536], [2.221, 0.384, 21.519], [9.232, 5.639, 21.538], [9.224, 0.386, 21.519], [2.23, 8.354, 21.716], [8.166, 5.379, 17.56], [0.475, 2.779, 23.541], [5.726, 0.382, 21.518], [2.509, 4.404, 17.867], [3.978, 4.222, 22.012], [2.062, 10.482, 19.218], [0.679, 4.323, 19.872], [4.389, 2.973, 18.411], [3.979, 8.036, 23.535], [3.932, 8.017, 17.291], [5.706, 3.143, 15.159], [2.081, 5.894, 19.244], [7.567, 9.684, 19.814], [2.717, 1.879, 18.993], [5.728, 6.886, 23.115], [9.536, 3.444, 18.262], [4.159, 4.333, 19.908], [3.883, 9.658, 19.882], [7.474, 0.338, 23.475], [3.981, 5.591, 23.487], [2.479, 9.711, 17.457], [1.682, 5.798, 15.216], [0.492, 9.384, 19.926], [3.979, 9.471, 21.998], [3.876, 6.778, 19.099], [9.069, 8.778, 17.519], [7.479, 5.591, 23.492], [0.347, 0.976, 18.379], [9.229, 8.357, 21.724], [5.886, 7.104, 17.615], [9.296, 8.373, 19.434], [5.728, 3.107, 21.721], [0.486, 5.592, 23.495], [2.224, 1.632, 23.107], [6.471, 1.176, 15.063], [5.679, 10.229, 19.251], [7.82, 7.22, 16.958], [3.89, 8.044, 15.369], [0.48, 9.473, 22.0], [0.473, 0.338, 23.476], [9.231, 6.889, 23.12], [1.007, 2.896, 18.319], [7.477, 4.225, 22.017], [7.854, 6.942, 19.426], [3.976, 2.78, 23.536], [0.483, 8.035, 23.534], [1.668, 0.741, 14.725], [9.303, 4.05, 16.055], [2.081, 3.292, 13.936], [2.646, 6.917, 13.334], [7.439, 7.41, 15.067], [0.784, 8.349, 15.184], [9.889, 6.429, 16.141], [8.912, 1.708, 16.038], [9.221, 7.992, 13.763], [10.632, 10.45, 16.217], [8.844, 10.107, 14.683], [1.864, 7.067, 17.422], [6.339, 5.814, 13.884], [8.388, 1.707, 19.412], [5.601, 4.358, 17.744], [4.058, 0.073, 15.413], [4.602, 3.59, 11.258], [10.566, 6.738, 19.303]]}, "notes_on_the_results": {"known_limit": "Where our DFT code holds a lanthanide's 4f shell in the core, it uses pslibrary's PAW files with an added f projector. That projector was set by agreement with VASP, so a repeat in VASP isn't wholly independent. "}, "run_times": ["melt and quench of 2 cells with the learned potential PET-MAD, 64 runs (162 atoms): 2,085 to 5,682 s each on 4 vCPUs (AMD EPYC, Intel Xeon).", "r²SCAN relaxation in our DFT code, 128 runs (162 atoms): 158 to 825 s each on 16 vCPUs (AMD EPYC, Intel Xeon).", "HSE06 single point in our DFT code, 4 runs (162 atoms): 717 to 1,024 s each on 16 vCPUs (Intel Xeon)."]}